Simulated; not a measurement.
{"formula": "VCoGa", "space_group": "P6_3/mmc", "property": "magnetic moments under pressure", "method": {"name": "r²SCAN, from cells of slightly less and more volume with the shape and atoms relaxed, at 0 K", "program": "dft", "known_error": "In our tests of r²SCAN on three strongly magnetic metals, the net moment's fall with pressure was within 12% of the measured one in two of them, but three times too small in YFe₂, and in 29 crystals whose d ln m/d ln V was 1 or more, another meta-GGA found no magnetic order in half, and typically differed by a factor of two in the rest."}, "notes": ["The remaining notes are on the crystal's structure and ground state.", "r²SCAN puts the magnetic metals Cr, Fe and Co too low in energy beside many of their compounds, so one that has been made can seem unstable, most of all where that element is among its competing phases."], "caution": "Some of these results are doubtful; see the notes after them.", "structure": {"cell": {"a": 4.148, "c": 4.918}, "sites": [["V", "2a", 0, 0, 0], ["Co", "2c", "1/3", "2/3", 0.25], ["Ga", "2d", "1/3", "2/3", 0.75]], "relaxed_in": "r²SCAN", "starting_structure": "a calculated one from the Alexandria database"}, "values": {"log_moment_slope_with_log_volume": null, "hydrostatic_bulk_modulus_GPa": 145}, "ground_state": {"method": "r²SCAN", "program": "dft", "energy_above_hull_meV_per_atom": 113, "magnetic_order": "antiferromagnetic", "kind_of_order_is_decided_in_this_method": false}, "notes_on_the_results": {"notes": ["With 2% less and more volume (steps of 0.02 in ln V), and the shape and atoms relaxed, in the same magnetic order, the pressure changes by +2.99 and −2.79 GPa, which is a bulk modulus of 145 GPa. Each 1% of volume changes a by 0.18% and c by 0.63%.", "The integral of the spin density's size, which is 0.28 μB per atom, changes by −74.58% when squeezed and by +35.07% when stretched. Those make no single slope, as where the spin state changes. The squeezed side alone gives a d ln m/d ln V of 37.29 and the stretched side 17.53, and neither counts as a result.", "Its elastic constants didn't settle whether the structure is mechanically stable, and these results are for it with its symmetry kept.", "The remaining notes are on the crystal's structure and ground state.", "The magnetic order is undecided, since the lowest states are too close to rank with confidence. DFT often gives a metal weak moments that the real one lacks, so this one's may not be real."]}, "run_times": {"this_property": ["r²SCAN relaxation in a fixed cell, 9 runs (6 atoms, 1,440 k-points, spin-polarised, 1 step): 14 to 25 s each on 16 vCPUs (AMD EPYC), summing to 2.6 min."]}}